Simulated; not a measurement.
{"material": "amorphous Ga₀.₈Mg₀.₂O₁.₄ on Si", "family": "amorphous insulators on silicon, germanium and other cubic channels", "design": {"channel": "Si", "host": "Ga", "guest": "Mg", "share": 0.2, "nitrogen": 0}, "what": "one periodic stack of amorphous Ga₀.₈Mg₀.₂O₁.₄ and Si(001), with two interfaces", "formula": "Ga44Mg11O93Si88", "method": "A stack is periodic, with two abrupt interfaces on Si(001), and has no native oxide, interlayer, hydrogen or fixed charge. The insulator has just enough extra anions to take the electrons of the faces' cut bonds. The insulator was melted and quenched between the faces by the learned potential PET-MAD, with every mass set to 25 u, under restraints that keep the channel whole, its back bonds free of anions, the anions apart and the film unpolarised. Then r²SCAN relaxed it for up to about eight steps at one k-point, with the channel's inner planes held, and lined up the two sides by the potentials at their atoms. The insulator's edges are medians over 6 cells of the glass alone, which PET-MAD quenched and r²SCAN relaxed. They are from PBE0 with 1/ε∞ of exact exchange, in one snapshot of PET-MAD's zero-point and 300 K vibrations. The channel's edges are HSE06's at r²SCAN's lattice, with the valence edge raised as spin–orbit coupling raises r²SCAN's. The code is our DFT code, but for the channel's lattice and spin–orbit shift and the glass's ε∞, which are VASP's.", "check_against_measurements": {"summary": "This method failed its check, against internal photoemission from one group on 12 channels and photoemission from seven groups on silicon. Between channels, a change in the insulator's conduction edge over the channel's valence edge was 0.68 eV off (root mean square), where 0.5 was allowed and predicting no change gives 0.70. A change of insulator was 0.69 eV off for electrons, against 0.64, and 0.87 for holes, against 0.92. Without silica, both were about twice as far off as predicting no change. Against internal photoemission, the conduction edges of insulators other than silica lay 0.5 eV too low on silicon, on average, and 0.5 eV too high on germanium. Barriers for holes were 0.7 eV too high on average, and Al₂O₃'s and HfO₂'s on silicon 0.9 to 2.3 eV too high. Nine of the alloy channels weren't compared, SiGe among them. The channel's gap, which the barrier for electrons subtracts, is unchecked, as are the density, the permittivity and the bonds.", "properties": {}}, "caveats": ["The potential feels no long-range field, and it sets where the ions near the interface end up, and so the interface's dipole. Melting eight pairs again in r²SCAN moved their mean barriers by up to 0.7 eV, and the standard errors leave that out.", "A stack has a gap if r²SCAN gives it over 0.3 eV at its one k-point. The others are averaged in, and the mean is unsound if they are the majority.", "By our own rule, a cell is partly crystallised if its cations' strongest Bragg peak is over half a perfect crystal's. Glassy ones have 0.15 to 0.4 of it, and some lie between.", "The hybrid's gaps of these glasses can miss those of real films by about 2 eV either way. Silica's is 9.9 eV against a measured 8.9 (Afanas'ev and Stesmans, 2000)."], "this_stack": {"electron_barrier_ev": null, "hole_barrier_ev": null, "r2scan_gap_at_one_k_point_ev": 0.135}, "mean_of_all_stacks": {"electron_barrier_ev": null, "hole_barrier_ev": null, "percent_with_a_gap": 10.0}, "partly_crystallised": false, "strongest_bragg_peak_of_the_cations": 0.208, "mean_atom_of_the_channel_faces": {"bonds_to_insulator_anions": 2.0, "bonds_to_insulator_cations": 0.0, "bonds_along_the_face": 0.0, "share_with_under_four_bonds": 0.0}, "largest_force_left_ev_angstrom": 0.054, "quench_ps": 13.8, "structure_from_learned_potential": {"lattice_angstrom": [[10.88, 0.0, 0.0], [0.0, 10.88, 0.0], [0.0, 0.0, 31.313]], "sites_fractional": [["Si", 0.0344, 0.0158, 0.438], ["Si", 0.2269, 0.2376, 0.4312], ["Si", 0.9834, 0.489, 0.4287], ["Si", 0.2684, 0.7807, 0.4429], ["Si", 0.4854, 0.9838, 0.4402], ["Si", 0.7809, 0.2804, 0.4349], ["Si", 0.5275, 0.5106, 0.4398], ["Si", 0.7309, 0.7199, 0.432], ["Si", 0.1225, 0.3756, 0.3873], ["Si", 0.3793, 0.1255, 0.3938], ["Si", 0.1321, 0.8738, 0.3925], ["Si", 0.3734, 0.6234, 0.3994], ["Si", 0.6292, 0.3759, 0.3915], ["Si", 0.8786, 0.1204, 0.3957], ["Si", 0.6228, 0.8741, 0.3941], ["Si", 0.8707, 0.6234, 0.3862], ["Si", 0.9963, 0.2454, 0.3474], ["Si", 0.2534, 0.0021, 0.3483], ["Si", 0.0023, 0.753, 0.3481], ["Si", 0.254, 0.5047, 0.3493], ["Si", 0.5014, 0.25, 0.349], ["Si", 0.75, 0.9994, 0.3504], ["Si", 0.4959, 0.7477, 0.3505], ["Si", 0.7474, 0.4974, 0.3452], ["Si", 0.125, 0.125, 0.304], ["Si", 0.375, 0.375, 0.304], ["Si", 0.125, 0.625, 0.304], ["Si", 0.375, 0.875, 0.304], ["Si", 0.625, 0.125, 0.304], ["Si", 0.875, 0.375, 0.304], ["Si", 0.625, 0.625, 0.304], ["Si", 0.875, 0.875, 0.304], ["Si", 0.0, 0.0, 0.2606], ["Si", 0.25, 0.25, 0.2606], ["Si", 0.0, 0.5, 0.2606], ["Si", 0.25, 0.75, 0.2606], ["Si", 0.5, 0.0, 0.2606], ["Si", 0.75, 0.25, 0.2606], ["Si", 0.5, 0.5, 0.2606], ["Si", 0.75, 0.75, 0.2606], ["Si", 0.125, 0.375, 0.2172], ["Si", 0.375, 0.125, 0.2172], ["Si", 0.125, 0.875, 0.2172], ["Si", 0.375, 0.625, 0.2172], ["Si", 0.625, 0.375, 0.2172], ["Si", 0.875, 0.125, 0.2172], ["Si", 0.625, 0.875, 0.2172], ["Si", 0.875, 0.625, 0.2172], ["Si", 0.0, 0.25, 0.1737], ["Si", 0.25, 0.0, 0.1737], ["Si", 0.0, 0.75, 0.1737], ["Si", 0.25, 0.5, 0.1737], ["Si", 0.5, 0.25, 0.1737], ["Si", 0.75, 0.0, 0.1737], ["Si", 0.5, 0.75, 0.1737], ["Si", 0.75, 0.5, 0.1737], ["Si", 0.125, 0.125, 0.1303], ["Si", 0.375, 0.375, 0.1303], ["Si", 0.125, 0.625, 0.1303], ["Si", 0.375, 0.875, 0.1303], ["Si", 0.625, 0.125, 0.1303], ["Si", 0.875, 0.375, 0.1303], ["Si", 0.625, 0.625, 0.1303], ["Si", 0.875, 0.875, 0.1303], ["Si", 0.9995, 0.0006, 0.0858], ["Si", 0.2525, 0.2499, 0.0842], ["Si", 0.0016, 0.5005, 0.0868], ["Si", 0.2464, 0.7527, 0.0875], ["Si", 0.5012, 0.9986, 0.0853], ["Si", 0.7474, 0.2535, 0.0872], ["Si", 0.498, 0.4992, 0.0857], ["Si", 0.7501, 0.7513, 0.0852], ["Si", 0.1264, 0.3788, 0.0416], ["Si", 0.3781, 0.123, 0.0397], ["Si", 0.1246, 0.876, 0.0417], ["Si", 0.368, 0.6256, 0.0447], ["Si", 0.6261, 0.3781, 0.0416], ["Si", 0.8746, 0.1308, 0.0446], ["Si", 0.6271, 0.8744, 0.0398], ["Si", 0.8758, 0.6238, 0.0429], ["Si", 0.9773, 0.2758, 0.0006], ["Si", 0.2714, 0.9739, 0.9972], ["Si", 0.0176, 0.7303, 0.9995], ["Si", 0.2296, 0.5241, 0.9972], ["Si", 0.5301, 0.2281, 0.9983], ["Si", 0.7406, 0.0233, 0.9993], ["Si", 0.4764, 0.7605, 0.0004], ["Si", 0.7698, 0.4849, 0.9978], ["O", 0.6727, 0.0057, 0.7348], ["O", 0.3769, 0.3256, 0.5566], ["O", 0.3382, 0.436, 0.7356], ["O", 0.8357, 0.0343, 0.8046], ["O", 0.1221, 0.4518, 0.5467], ["O", 0.94, 0.6644, 0.8033], ["O", 0.2324, 0.2129, 0.8978], ["O", 0.4861, 0.2741, 0.9501], ["O", 0.8272, 0.7875, 0.7185], ["O", 0.8941, 0.2407, 0.5516], ["O", 0.7818, 0.9819, 0.5298], ["Ga", 0.6691, 0.8658, 0.6041], ["Ga", 0.5601, 0.4458, 0.6593], ["O", 0.4954, 0.8039, 0.6006], ["O", 0.815, 0.7648, 0.471], ["Ga", 0.9757, 0.4913, 0.8318], ["O", 0.8191, 0.9354, 0.6321], ["Ga", 0.1956, 0.7532, 0.6737], ["O", 0.4859, 0.0266, 0.9129], ["Mg", 0.9561, 0.8179, 0.6132], ["O", 0.6392, 0.1291, 0.9814], ["O", 0.9672, 0.379, 0.6282], ["O", 0.6237, 0.2311, 0.5528], ["Ga", 0.5679, 0.9188, 0.875], ["Mg", 0.279, 0.4849, 0.678], ["Ga", 0.3884, 0.6168, 0.922], ["O", 0.7343, 0.2452, 0.4827], ["Ga", 0.0163, 0.5235, 0.6548], ["Ga", 0.6385, 0.0753, 0.5283], ["Mg", 0.3692, 0.0627, 0.8037], ["O", 0.0588, 0.8847, 0.7676], ["O", 0.6294, 0.6198, 0.4496], ["Ga", 0.6826, 0.959, 0.7914], ["Ga", 0.6078, 0.1735, 0.7214], ["O", 0.3346, 0.9614, 0.7532], ["O", 0.379, 0.8814, 0.4504], ["O", 0.8713, 0.3763, 0.9889], ["O", 0.2532, 0.7033, 0.9021], ["O", 0.1658, 0.6042, 0.6493], ["O", 0.6671, 0.7918, 0.7909], ["Ga", 0.018, 0.5773, 0.524], ["Ga", 0.5678, 0.23, 0.8207], ["O", 0.7474, 0.7452, 0.5693], ["O", 0.491, 0.4398, 0.483], ["O", 0.7078, 0.509, 0.6387], ["O", 0.1206, 0.6251, 0.9813], ["O", 0.2087, 0.749, 0.814], ["Mg", 0.2715, 0.5663, 0.7734], ["O", 0.7409, 0.9279, 0.8785], ["Mg", 0.3635, 0.0253, 0.6931], ["O", 0.0229, 0.9648, 0.5743], ["Ga", 0.3771, 0.9232, 0.5992], ["O", 0.2474, 0.9326, 0.5619], ["O", 0.6369, 0.3582, 0.7042], ["Mg", 0.8079, 0.3664, 0.6609], ["Ga", 0.5627, 0.1788, 0.9078], ["Ga", 0.3118, 0.8039, 0.8595], ["Mg", 0.79, 0.5703, 0.8997], ["O", 0.8913, 0.4922, 0.7008], ["Ga", 0.7745, 0.6534, 0.7971], ["Ga", 0.9898, 0.4203, 0.7443], ["O", 0.4781, 0.7819, 0.8667], ["O", 0.322, 0.0875, 0.6176], ["Ga", 0.6798, 0.8646, 0.7033], ["O", 0.5587, 0.0287, 0.8235], ["Ga", 0.5458, 0.6935, 0.7614], ["Ga", 0.2297, 0.3298, 0.5276], ["O", 0.2913, 0.9725, 0.8533], ["O", 0.7272, 0.5405, 0.9537], ["Mg", 0.7901, 0.6374, 0.6815], ["Ga", 0.8789, 0.1391, 0.7592], ["Ga", 0.5259, 0.375, 0.5352], ["O", 0.9559, 0.0707, 0.8911], ["O", 0.2027, 0.7644, 0.4889], ["O", 0.036, 0.2289, 0.9573], ["O", 0.2375, 0.7023, 0.7287], ["O", 0.6954, 0.2022, 0.8696], ["Ga", 0.3357, 0.2753, 0.7475], ["Ga", 0.0342, 0.7966, 0.8192], ["Ga", 0.6138, 0.1564, 0.6243], ["Ga", 0.4811, 0.7351, 0.6573], ["O", 0.8865, 0.493, 0.5492], ["O", 0.6621, 0.4645, 0.5525], ["Ga", 0.154, 0.0663, 0.5923], ["Mg", 0.9356, 0.0755, 0.5331], ["O", 0.4407, 0.6161, 0.7966], ["Ga", 0.2295, 0.8407, 0.7627], ["Ga", 0.0141, 0.3396, 0.5745], ["O", 0.4849, 0.1929, 0.7645], ["Ga", 0.769, 0.3388, 0.5327], ["O", 0.5924, 0.3938, 0.8061], ["O", 0.5365, 0.0363, 0.4851], ["O", 0.0205, 0.307, 0.8542], ["O", 0.7692, 0.1941, 0.6467], ["Ga", 0.5388, 0.5335, 0.8377], ["Mg", 0.3602, 0.348, 0.9075], ["Ga", 0.1189, 0.8656, 0.5265], ["O", 0.4566, 0.2377, 0.8649], ["Ga", 0.7026, 0.4099, 0.7604], ["O", 0.5903, 0.019, 0.5877], ["Ga", 0.7769, 0.5759, 0.5869], ["O", 0.5021, 0.6901, 0.9559], ["Mg", 0.0745, 0.68, 0.9108], ["O", 0.4418, 0.5005, 0.8834], ["O", 0.9629, 0.5544, 0.8848], ["Ga", 0.8316, 0.8186, 0.5237], ["O", 0.2241, 0.0073, 0.9499], ["O", 0.0444, 0.5615, 0.4679], ["O", 0.8164, 0.9694, 0.9603], ["O", 0.5194, 0.3049, 0.6278], ["O", 0.6607, 0.7651, 0.6547], ["O", 0.9174, 0.0477, 0.7107], ["O", 0.2636, 0.2177, 0.7977], ["O", 0.9695, 0.7765, 0.9525], ["O", 0.1094, 0.4609, 0.7921], ["Ga", 0.8102, 0.0806, 0.8622], ["Ga", 0.1166, 0.2825, 0.8073], ["Ga", 0.9112, 0.9099, 0.9164], ["O", 0.3318, 0.8517, 0.6572], ["O", 0.0161, 0.968, 0.4882], ["O", 0.9064, 0.6429, 0.6287], ["O", 0.1281, 0.1316, 0.4459], ["O", 0.8612, 0.4458, 0.7871], ["O", 0.3769, 0.8694, 0.991], ["O", 0.7349, 0.2303, 0.7596], ["O", 0.1384, 0.2123, 0.5595], ["O", 0.2473, 0.3455, 0.637], ["Ga", 0.8942, 0.078, 0.651], ["O", 0.0078, 0.8257, 0.8749], ["Ga", 0.1459, 0.2531, 0.6729], ["O", 0.058, 0.1329, 0.6411], ["O", 0.5196, 0.791, 0.7156], ["Ga", 0.3632, 0.2567, 0.6111], ["O", 0.1054, 0.4023, 0.6998], ["O", 0.057, 0.8485, 0.6692], ["Ga", 0.0622, 0.2071, 0.9015], ["O", 0.8848, 0.386, 0.4468], ["O", 0.6822, 0.5853, 0.7498], ["O", 0.2675, 0.1775, 0.7048], ["O", 0.6979, 0.594, 0.8469], ["Ga", 0.3106, 0.0616, 0.9031], ["O", 0.3004, 0.485, 0.9528], ["O", 0.0078, 0.2474, 0.7616], ["O", 0.2704, 0.3075, 0.4736], ["O", 0.5333, 0.0955, 0.6749], ["O", 0.4441, 0.5679, 0.6614], ["Ga", 0.9654, 0.8834, 0.7176], ["O", 0.9932, 0.7448, 0.5417]]}, "structure_after_r2scan": {"lattice_angstrom": [[10.88, 0.0, 0.0], [0.0, 10.88, 0.0], [0.0, 0.0, 31.313]], "sites_fractional": [["Si", 0.0333, 0.0179, 0.436], ["Si", 0.2273, 0.2364, 0.4309], ["Si", 0.983, 0.488, 0.4277], ["Si", 0.2653, 0.7803, 0.4413], ["Si", 0.4823, 0.9813, 0.4393], ["Si", 0.7814, 0.2802, 0.4329], ["Si", 0.5259, 0.5122, 0.4376], ["Si", 0.7304, 0.7183, 0.4313], ["Si", 0.1239, 0.3754, 0.3875], ["Si", 0.3794, 0.1253, 0.3939], ["Si", 0.1307, 0.8744, 0.3918], ["Si", 0.3712, 0.6236, 0.3992], ["Si", 0.6286, 0.376, 0.391], ["Si", 0.8779, 0.1205, 0.3947], ["Si", 0.6229, 0.8741, 0.3944], ["Si", 0.8712, 0.6238, 0.3861], ["Si", 0.9973, 0.246, 0.3471], ["Si", 0.2533, 0.0023, 0.348], ["Si", 0.002, 0.7528, 0.3475], ["Si", 0.2539, 0.5045, 0.3488], ["Si", 0.5011, 0.2496, 0.3486], ["Si", 0.749, 0.9985, 0.3498], ["Si", 0.4957, 0.7475, 0.3504], ["Si", 0.7477, 0.4976, 0.345], ["Si", 0.125, 0.125, 0.304], ["Si", 0.375, 0.375, 0.304], ["Si", 0.125, 0.625, 0.304], ["Si", 0.375, 0.875, 0.304], ["Si", 0.625, 0.125, 0.304], ["Si", 0.875, 0.375, 0.304], ["Si", 0.625, 0.625, 0.304], ["Si", 0.875, 0.875, 0.304], ["Si", 0.0, 0.0, 0.2606], ["Si", 0.25, 0.25, 0.2606], ["Si", 0.0, 0.5, 0.2606], ["Si", 0.25, 0.75, 0.2606], ["Si", 0.5, 0.0, 0.2606], ["Si", 0.75, 0.25, 0.2606], ["Si", 0.5, 0.5, 0.2606], ["Si", 0.75, 0.75, 0.2606], ["Si", 0.125, 0.375, 0.2172], ["Si", 0.375, 0.125, 0.2172], ["Si", 0.125, 0.875, 0.2172], ["Si", 0.375, 0.625, 0.2172], ["Si", 0.625, 0.375, 0.2172], ["Si", 0.875, 0.125, 0.2172], ["Si", 0.625, 0.875, 0.2172], ["Si", 0.875, 0.625, 0.2172], ["Si", 0.0, 0.25, 0.1737], ["Si", 0.25, 0.0, 0.1737], ["Si", 0.0, 0.75, 0.1737], ["Si", 0.25, 0.5, 0.1737], ["Si", 0.5, 0.25, 0.1737], ["Si", 0.75, 0.0, 0.1737], ["Si", 0.5, 0.75, 0.1737], ["Si", 0.75, 0.5, 0.1737], ["Si", 0.125, 0.125, 0.1303], ["Si", 0.375, 0.375, 0.1303], ["Si", 0.125, 0.625, 0.1303], ["Si", 0.375, 0.875, 0.1303], ["Si", 0.625, 0.125, 0.1303], ["Si", 0.875, 0.375, 0.1303], ["Si", 0.625, 0.625, 0.1303], ["Si", 0.875, 0.875, 0.1303], ["Si", 0.9977, 0.0016, 0.0861], ["Si", 0.2524, 0.2491, 0.0848], ["Si", 0.0015, 0.5005, 0.0871], ["Si", 0.2492, 0.7508, 0.0883], ["Si", 0.5023, 0.9971, 0.0847], ["Si", 0.7483, 0.2511, 0.0869], ["Si", 0.4986, 0.4987, 0.086], ["Si", 0.7488, 0.7528, 0.085], ["Si", 0.1252, 0.3762, 0.0421], ["Si", 0.3762, 0.1215, 0.0398], ["Si", 0.1273, 0.877, 0.0443], ["Si", 0.3697, 0.6249, 0.0444], ["Si", 0.6273, 0.3781, 0.0419], ["Si", 0.8726, 0.1273, 0.0425], ["Si", 0.6268, 0.8737, 0.0373], ["Si", 0.8748, 0.6244, 0.0436], ["Si", 0.9742, 0.277, 0.0014], ["Si", 0.2677, 0.9727, 0.9979], ["Si", 0.0233, 0.7304, 0.004], ["Si", 0.2279, 0.5225, 0.9993], ["Si", 0.5286, 0.2279, 0.0002], ["Si", 0.7393, 0.022, 0.9952], ["Si", 0.4724, 0.7614, 0.9992], ["Si", 0.7701, 0.4861, 0.9985], ["O", 0.663, 0.9935, 0.7424], ["O", 0.3735, 0.3337, 0.557], ["O", 0.3293, 0.4325, 0.735], ["O", 0.8329, 0.035, 0.8069], ["O", 0.1186, 0.4533, 0.5463], ["O", 0.9269, 0.6631, 0.806], ["O", 0.2247, 0.2158, 0.8987], ["O", 0.479, 0.2762, 0.9529], ["O", 0.8218, 0.7756, 0.7196], ["O", 0.8896, 0.2396, 0.5507], ["O", 0.7743, 0.9785, 0.5285], ["Ga", 0.6674, 0.8654, 0.6067], ["Ga", 0.5553, 0.4411, 0.6587], ["O", 0.4916, 0.8067, 0.6026], ["O", 0.8144, 0.7569, 0.4717], ["Ga", 0.9645, 0.4902, 0.8324], ["O", 0.8217, 0.9305, 0.6294], ["Ga", 0.1872, 0.7477, 0.6746], ["O", 0.4711, 0.0274, 0.9148], ["Mg", 0.9548, 0.8142, 0.6106], ["O", 0.6358, 0.13, 0.9785], ["O", 0.961, 0.3759, 0.6274], ["O", 0.6141, 0.2302, 0.5486], ["Ga", 0.5399, 0.9242, 0.8743], ["Mg", 0.2733, 0.4803, 0.6771], ["Ga", 0.3796, 0.6143, 0.9229], ["O", 0.7358, 0.2403, 0.4805], ["Ga", 0.0082, 0.5207, 0.6535], ["Ga", 0.6306, 0.0712, 0.5284], ["Mg", 0.3523, 0.0596, 0.8032], ["O", 0.0446, 0.8796, 0.7683], ["O", 0.6281, 0.6193, 0.449], ["Ga", 0.6778, 0.9483, 0.8014], ["Ga", 0.5996, 0.1529, 0.726], ["O", 0.3181, 0.9561, 0.7534], ["O", 0.3762, 0.8794, 0.4502], ["O", 0.8716, 0.3788, 0.9875], ["O", 0.2426, 0.6986, 0.9029], ["O", 0.1586, 0.5995, 0.6497], ["O", 0.6578, 0.7832, 0.7868], ["Ga", 0.0142, 0.5784, 0.5228], ["Ga", 0.5555, 0.2182, 0.824], ["O", 0.7385, 0.7431, 0.57], ["O", 0.4856, 0.4435, 0.4812], ["O", 0.7013, 0.5073, 0.6369], ["O", 0.1182, 0.6226, 0.983], ["O", 0.1937, 0.7477, 0.8153], ["Mg", 0.2591, 0.5583, 0.7734], ["O", 0.7098, 0.9225, 0.8648], ["Mg", 0.3539, 0.0185, 0.694], ["O", 0.0161, 0.9682, 0.572], ["Ga", 0.3655, 0.9166, 0.5998], ["O", 0.2379, 0.9259, 0.5624], ["O", 0.6338, 0.3572, 0.7032], ["Mg", 0.8007, 0.3635, 0.6607], ["Ga", 0.5574, 0.1773, 0.9123], ["Ga", 0.2936, 0.8037, 0.8609], ["Mg", 0.7785, 0.5749, 0.8999], ["O", 0.8859, 0.4928, 0.6998], ["Ga", 0.7633, 0.6425, 0.7961], ["Ga", 0.9799, 0.4175, 0.7436], ["O", 0.46, 0.7846, 0.8627], ["O", 0.3188, 0.0843, 0.616], ["Ga", 0.6662, 0.8474, 0.7138], ["O", 0.5354, 0.0323, 0.8224], ["Ga", 0.5294, 0.6787, 0.7635], ["Ga", 0.2265, 0.3327, 0.5272], ["O", 0.2764, 0.9737, 0.8549], ["O", 0.7242, 0.5437, 0.9547], ["Mg", 0.7844, 0.6373, 0.6782], ["Ga", 0.8706, 0.1313, 0.76], ["Ga", 0.5211, 0.3728, 0.5316], ["O", 0.9578, 0.0706, 0.8909], ["O", 0.1978, 0.7644, 0.4876], ["O", 0.0288, 0.2238, 0.9578], ["O", 0.224, 0.6959, 0.7298], ["O", 0.6879, 0.1898, 0.8731], ["Ga", 0.3279, 0.2718, 0.7469], ["Ga", 0.0207, 0.7954, 0.821], ["Ga", 0.6092, 0.1479, 0.6289], ["Ga", 0.476, 0.7317, 0.6581], ["O", 0.8852, 0.493, 0.5488], ["O", 0.6593, 0.4603, 0.5504], ["Ga", 0.1472, 0.0665, 0.5905], ["Mg", 0.9262, 0.0743, 0.5303], ["O", 0.4266, 0.6, 0.7985], ["Ga", 0.2144, 0.8347, 0.7635], ["Ga", 0.0069, 0.3427, 0.5729], ["O", 0.4729, 0.1895, 0.7648], ["Ga", 0.7617, 0.3315, 0.5306], ["O", 0.5864, 0.3801, 0.8078], ["O", 0.5302, 0.0317, 0.4853], ["O", 0.0133, 0.3112, 0.8545], ["O", 0.7667, 0.1894, 0.647], ["Ga", 0.5295, 0.5195, 0.8386], ["Mg", 0.3547, 0.3473, 0.9106], ["Ga", 0.1113, 0.866, 0.5239], ["O", 0.4514, 0.2387, 0.869], ["Ga", 0.6898, 0.4, 0.7601], ["O", 0.5944, 0.0201, 0.5892], ["Ga", 0.7694, 0.5716, 0.5845], ["O", 0.496, 0.6928, 0.9538], ["Mg", 0.0663, 0.673, 0.9143], ["O", 0.4326, 0.4972, 0.8846], ["O", 0.9526, 0.5536, 0.8856], ["Ga", 0.8217, 0.8155, 0.5238], ["O", 0.2105, 0.0046, 0.9509], ["O", 0.0445, 0.5592, 0.4674], ["O", 0.8037, 0.9748, 0.951], ["O", 0.5157, 0.295, 0.6288], ["O", 0.653, 0.7705, 0.6587], ["O", 0.9062, 0.0411, 0.7107], ["O", 0.2526, 0.2174, 0.7975], ["O", 0.9812, 0.7871, 0.9571], ["O", 0.0977, 0.4598, 0.7918], ["Ga", 0.8043, 0.0696, 0.8659], ["Ga", 0.1057, 0.2824, 0.8068], ["Ga", 0.9454, 0.922, 0.9232], ["O", 0.3226, 0.846, 0.6577], ["O", 0.0109, 0.9687, 0.4862], ["O", 0.9014, 0.6407, 0.6274], ["O", 0.1274, 0.1318, 0.4461], ["O", 0.8502, 0.4463, 0.7865], ["O", 0.3722, 0.8692, 0.9884], ["O", 0.7282, 0.2241, 0.7582], ["O", 0.1369, 0.216, 0.5602], ["O", 0.2461, 0.3396, 0.6376], ["Ga", 0.8903, 0.0722, 0.6505], ["O", 0.0026, 0.8242, 0.8775], ["Ga", 0.1411, 0.2483, 0.6723], ["O", 0.0544, 0.1265, 0.6413], ["O", 0.5031, 0.7767, 0.7178], ["Ga", 0.3599, 0.2539, 0.6092], ["O", 0.0971, 0.3949, 0.6996], ["O", 0.0489, 0.8425, 0.6696], ["Ga", 0.0555, 0.2148, 0.9021], ["O", 0.8841, 0.3858, 0.4462], ["O", 0.6658, 0.5741, 0.751], ["O", 0.2608, 0.1718, 0.7049], ["O", 0.686, 0.5874, 0.8466], ["Ga", 0.2979, 0.0634, 0.9047], ["O", 0.2935, 0.4838, 0.9536], ["O", 0.9951, 0.2455, 0.7622], ["O", 0.2718, 0.3028, 0.4743], ["O", 0.5292, 0.083, 0.6779], ["O", 0.439, 0.5636, 0.6603], ["Ga", 0.9546, 0.8773, 0.7174], ["O", 0.9877, 0.7453, 0.5419]]}, "definitions": "The barrier for holes is the channel's valence edge less the insulator's, and that for electrons is the insulator's conduction edge less the channel's. By our own rule, the glass's valence edge passes over one filled level for every 20 anions, which in oxides usually puts it 0.2 to 0.7 eV under the highest, and with nitrogen can put it further. Its conduction edge passes over up to as many empty levels that are spread over fewer than ten atoms.", "notes_on_the_results": {"why_null": "Most of this design's stacks have no gap, so charge can cross their interfaces and pin the line-up. The mean barriers are left null, as are those of each stack with no gap."}, "run_times": ["r²SCAN and HSE06 on the channel's crystal in our DFT code (8 atoms): 26 s on 16 vCPUs (Intel Xeon).", "melt, quench and vibrations of the glass with PET-MAD, 6 runs (120 atoms): 1,311 to 3,586 s each on 4 vCPUs (AMD EPYC, Intel Xeon).", "r²SCAN relaxation of the glass in our DFT code, 6 runs (120 atoms): 123 to 498 s each on 16 vCPUs (AMD EPYC, Intel Xeon).", "levels of the glass in our DFT code, once with HSE06 and twice with dielectric-dependent PBE0, 6 runs (120 atoms): 364 to 600 s each on 16 vCPUs (AMD EPYC).", "melt and quench of the insulator on the channel with PET-MAD, 10 runs (236 atoms): 533 to 1,902 s each on 16 vCPUs (AMD EPYC, Intel Xeon).", "r²SCAN relaxation of the stack in our DFT code, 10 runs (236 atoms): 126 to 363 s each on 16 vCPUs (AMD EPYC, Intel Xeon)."]}